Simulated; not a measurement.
{"material": "W on 4H-SiC(000-1)", "family": "contacts to silicon carbide", "design": {"semiconductor": "4H-SiC", "face": "(000-1)", "contact": "W"}, "name": "W on 4H-SiC(000-1)", "semiconductor": "4H-SiC", "semiconductor_face": "(000-1)", "contact": "W", "contact_structure": "bcc", "contact_space_group": "Im-3m", "spin": "none, so any magnetic order is left out", "terminating_element": null, "segregated_element": null, "method": "Periodic cells of alternating semiconductor and contact, each with two interfaces and its own orientation of the contact, which takes the strain. The learned potential PET-MAD chose each cell's endings and arrangement. Our DFT code then relaxed all but the semiconductor's middle in r²SCAN (PAW, 480 eV). A barrier joins r²SCAN's Fermi level to the bulk's HSE06 band edges through the electrostatic potential in that middle, with spin–orbit coupling in the valence edge. It is the named face's, and the interface energy is the mean of that face's and the opposite one's. The interface energy is against the bulk semiconductor and the strained contact, whose strain energy is the learned potential's, at the chemical potentials given, which are in the middle of any range that is left free, and against the pure element for any added atoms. That with no reservoir has each cell at the potentials that favour it least, of those that the two crystals allow. A relaxation has settled once its forces are under 0.12 eV/Å and the next step promises under 0.03 eV, or once they are under 0.35 eV/Å and two steps have gained under 0.03 eV.", "check_against_measurements": {"summary": "This method failed its comparison with measurements on such contacts. Against 8 published barriers of cleanly laid or reacted contacts on bare 6H-SiC, it was 0.39 eV off (root mean square), and 0.18 eV too high on average. Seven more, on oxygen-covered 3C-SiC, were 0.71 eV too low. Over all 15, the difference between two contacts was 0.51 eV off, which is worse than the 0.41 eV of predicting none, and had the right sign in only 12 of 23 pairs that differ by 0.2 eV or more. Most compounds, and interface energies, are unchecked. The calculated gaps are 0.11 to 0.14 eV under the measured ones in Hara's thesis (Kyoto University). So these values are this method's, and aren't known to be a real contact's.", "properties": {}}, "notes": ["on this polar face the barrier is rough, as the potential's slope in the semiconductor's middle is followed in a straight line to the face", "every interface is clean and at 0 K; the search lets the outer 3 to 4 Å of each crystal mix, which for a reactive metal can take up most or all of the contact, as that may be only 11 Å thick", "the search is short and can miss the lowest arrangement, and the barriers have no image lowering or band bending", "the k-mesh is shifted to leave out the zone's centre, so states at a band's very edge aren't sampled; a negative barrier means that the Fermi level lies in the band, and its size is rough", "VASP supplied the band edges' small steps from the k-mesh to the true extrema, and the spin–orbit shift", "the search could add or remove outer atoms, so the element that meets the contact needn't be the one that usually ends this face"], "electron_barrier_eV": 1.32, "hole_barrier_eV": 1.82, "hse06_band_gap_eV": 3.14, "interface_energy_J_per_m2": 2.42, "interface_energy_with_no_reservoir_J_per_m2": 2.83, "values_are": "means over the cells", "cells_without_a_result": 0, "barrier_standard_error_eV": 0.44, "barrier_standard_error_is": "from these cells' scatter", "chemical_potentials_against_the_elements_eV": {"Si": -0.36, "C": -0.36, "W": 0.0}, "cells": [{"contact_face": "(110)", "contact_strains_percent": [4.0, -2.9], "area_angstrom2": 57.4, "formula": "C56Si65W46", "electron_barrier_eV": 0.44, "hole_barrier_eV": 2.69, "interface_energy_J_per_m2": 2.23, "rough_electron_barrier_at_the_opposite_face_eV": 1.02, "k_mesh": [6, 4, 1], "largest_force_eV_per_angstrom": 0.193, "relaxation_settled": true, "thickest_mixed_layer_angstrom": 0.5, "contact_atoms": 46, "contact_atoms_over_3.6_angstrom_from_the_semiconductors": 27, "structure_from_the_learned_potential": {"lattice_angstrom": [[4.614, 2.664, 0.0], [-7.689, 7.991, 0.0], [-0.948, 0.311, 35.182]], "species": ["W", "W", "W", "W", "W", "W", "W", "W", "Si", "Si", "W", "W", "W", "W", "W", "W", "Si", "Si", "Si", "Si", "Si", "Si", "Si", "C", "C", "C", "C", "C", "C", "C", "Si", "Si", "Si", "Si", "Si", "Si", "Si", "C", "C", "C", "C", "C", "C", "C", "Si", "Si", "Si", "Si", "Si", "Si", "Si", "C", "C", "C", "C", "C", "C", "C", "Si", "Si", "Si", "Si", "Si", "Si", "Si", "C", "C", "C", "C", "C", "C", "C", "Si", "Si", "Si", "Si", "Si", "Si", "Si", "C", "C", "C", "C", "C", "C", "C", "Si", "Si", "Si", "Si", "Si", "Si", "Si", "C", "C", "C", "C", "C", "C", "C", "Si", "Si", "Si", "Si", "Si", "Si", "Si", "C", "C", "C", "C", "C", "C", "C", "Si", "Si", "Si", "Si", "Si", "Si", "Si", "C", "C", "C", "C", "C", "C", "C", "Si", "Si", "Si", "Si", "Si", "Si", "Si", "W", "W", "W", "W", "W", "W", "W", "W", "W", "W", "W", "W", "W", "W", "W", "W", "W", "W", "W", "W", "W", "W", "W", "W", "W", "W", "W", "W", "W", "W", "W", "W"], "cartesian_positions_angstrom": [[-5.299, 7.493, -14.732], [-1.957, 7.869, -14.691], [-4.039, 9.783, -14.663], [-3.318, 5.535, -14.61], [0.402, 1.451, -14.558], [-0.077, 5.855, -14.541], [1.755, 3.796, -14.515], [-1.47, 3.495, -14.499], [-3.596, 7.734, -12.837], [-2.393, 9.917, -12.822], [-4.892, 5.647, -12.462], [-1.69, 5.96, -12.402], [1.982, 1.318, -12.402], [-3.08, 3.414, -12.356], [0.111, 3.595, -12.343], [3.355, 3.714, -12.35], [-4.606, 8.007, -10.4], [-7.672, 7.996, -10.377], [-3.124, 5.288, -10.381], [-1.623, 7.948, -10.382], [-0.019, 5.338, -10.365], [-1.511, 2.702, -10.354], [1.576, 2.732, -10.334], [-4.66, 6.207, -9.834], [1.547, 0.914, -9.79], [-1.582, 6.189, -9.763], [-3.086, 3.543, -9.756], [3.111, 3.594, -9.743], [0.014, 3.581, -9.743], [-3.094, 8.883, -9.76], [-4.632, 6.211, -7.891], [-6.136, 8.894, -7.867], [-3.081, 8.883, -7.863], [-1.555, 6.201, -7.862], [-3.078, 3.545, -7.855], [3.097, 3.568, -7.845], [0.01, 3.559, -7.844], [-0.01, 7.1, -7.276], [-6.152, 7.112, -7.273], [-3.09, 7.097, -7.274], [0.016, 1.784, -7.25], [3.082, 1.789, -7.254], [-1.54, 4.433, -7.254], [1.545, 4.442, -7.249], [0.006, 1.779, -5.341], [-6.149, 7.105, -5.354], [-4.613, 9.769, -5.346], [-0.005, 7.106, -5.355], [-3.081, 7.103, -5.356], [1.541, 4.443, -5.341], [-1.539, 4.44, -5.344], [1.54, 0.887, -4.727], [-4.615, 6.216, -4.731], [-3.074, 8.88, -4.734], [-3.08, 3.556, -4.729], [-1.541, 6.217, -4.732], [3.079, 3.554, -4.726], [0.002, 3.555, -4.725], [1.538, 0.888, -2.832], [-4.614, 6.215, -2.832], [-3.076, 8.879, -2.832], [-3.076, 3.552, -2.832], [-1.538, 6.215, -2.832], [3.076, 3.552, -2.832], [0.0, 3.552, -2.832], [-4.614, 7.991, -2.209], [-3.076, 5.327, -2.209], [-1.538, 7.991, -2.209], [-1.538, 2.664, -2.209], [0.0, 5.327, -2.209], [0.0, 0.0, -2.209], [1.538, 2.664, -2.209], [-4.614, 7.991, -0.315], [-3.076, 5.327, -0.315], [-1.538, 7.991, -0.315], [-1.538, 2.664, -0.315], [0.0, 5.327, -0.315], [0.0, 0.0, -0.315], [1.538, 2.664, -0.315], [1.538, 0.888, 0.315], [-4.614, 6.215, 0.315], [-3.076, 8.879, 0.315], [-3.076, 3.552, 0.315], [-1.538, 6.215, 0.315], [3.076, 3.552, 0.315], [0.0, 3.552, 0.315], [1.538, 0.888, 2.203], [-4.614, 6.215, 2.203], [-3.076, 8.879, 2.203], [-3.076, 3.552, 2.203], [-1.538, 6.215, 2.203], [3.076, 3.552, 2.203], [0.0, 3.552, 2.203], [0.0, 1.776, 2.826], [-6.152, 7.103, 2.826], [-4.614, 9.767, 2.826], [0.0, 7.103, 2.826], [-3.076, 7.103, 2.826], [1.538, 4.44, 2.826], [-1.538, 4.44, 2.826], [-0.006, 1.768, 4.718], [-6.152, 7.097, 4.721], [-4.619, 9.755, 4.719], [0.004, 7.114, 4.704], [-3.072, 7.106, 4.715], [1.534, 4.438, 4.708], [-1.532, 4.448, 4.702], [1.531, 0.874, 5.373], [-4.606, 6.22, 5.368], [-3.077, 8.874, 5.378], [-3.071, 3.563, 5.325], [-1.527, 6.227, 5.346], [3.063, 3.538, 5.356], [-0.007, 3.55, 5.353], [-3.062, 3.575, 7.179], [-1.505, 6.24, 7.214], [3.038, 3.521, 7.228], [-0.022, 3.549, 7.228], [-6.174, 8.85, 7.253], [-4.586, 6.223, 7.248], [-3.076, 8.866, 7.261], [-1.576, 2.643, 7.824], [0.032, 5.348, 7.825], [1.48, 2.631, 7.865], [-3.021, 5.349, 7.855], [4.573, 2.644, 7.888], [-1.505, 8.007, 7.892], [-4.615, 7.986, 7.911], [-1.804, 2.503, 9.668], [0.263, 5.49, 9.671], [1.264, 2.556, 9.724], [-2.802, 5.417, 9.725], [4.442, 2.662, 9.759], [-1.39, 8.008, 9.777], [-4.614, 7.982, 9.801], [-0.431, 1.814, 11.564], [-1.113, 6.135, 11.572], [2.814, 2.075, 11.589], [-4.354, 5.854, 11.608], [-2.467, 3.818, 11.639], [-6.26, 7.757, 11.646], [0.919, 4.137, 11.636], [-2.985, 8.148, 11.673], [-0.772, 3.97, 13.836], [2.509, 4.298, 13.851], [0.559, 6.303, 13.864], [1.156, 1.971, 13.865], [-2.7, 5.961, 13.883], [-3.279, 10.307, 13.882], [-1.344, 8.284, 13.894], [-4.622, 7.964, 13.901], [-2.977, 8.127, 16.093], [-4.318, 5.787, 16.102], [2.77, 2.152, 16.091], [-6.257, 7.803, 16.089], [0.853, 4.141, 16.109], [-0.5, 1.821, 16.095], [-1.056, 6.115, 16.11], [-2.409, 3.794, 16.116], [-4.609, 7.968, 18.291], [-1.323, 8.29, 18.311], [1.113, 1.984, 18.324], [-3.292, 10.308, 18.293], [-0.785, 3.963, 18.386], [2.467, 4.306, 18.369], [-2.674, 5.96, 18.357], [0.578, 6.294, 18.379]]}, "structure_relaxed_in_r2scan": {"lattice_angstrom": [[4.614, 2.664, 0.0], [-7.689, 7.991, 0.0], [-1.207, 0.193, 35.298]], "species": ["W", "W", "W", "W", "W", "W", "W", "W", "Si", "Si", "W", "W", "W", "W", "W", "W", "Si", "Si", "Si", "Si", "Si", "Si", "Si", "C", "C", "C", "C", "C", "C", "C", "Si", "Si", "Si", "Si", "Si", "Si", "Si", "C", "C", "C", "C", "C", "C", "C", "Si", "Si", "Si", "Si", "Si", "Si", "Si", "C", "C", "C", "C", "C", "C", "C", "Si", "Si", "Si", "Si", "Si", "Si", "Si", "C", "C", "C", "C", "C", "C", "C", "Si", "Si", "Si", "Si", "Si", "Si", "Si", "C", "C", "C", "C", "C", "C", "C", "Si", "Si", "Si", "Si", "Si", "Si", "Si", "C", "C", "C", "C", "C", "C", "C", "Si", "Si", "Si", "Si", "Si", "Si", "Si", "C", "C", "C", "C", "C", "C", "C", "Si", "Si", "Si", "Si", "Si", "Si", "Si", "C", "C", "C", "C", "C", "C", "C", "Si", "Si", "Si", "Si", "Si", "Si", "Si", "W", "W", "W", "W", "W", "W", "W", "W", "W", "W", "W", "W", "W", "W", "W", "W", "W", "W", "W", "W", "W", "W", "W", "W", "W", "W", "W", "W", "W", "W", "W", "W"], "cartesian_positions_angstrom": [[-5.044, 7.589, -14.859], [-1.724, 7.964, -14.796], [-3.722, 9.897, -14.848], [-3.101, 5.635, -14.694], [0.679, 1.585, -14.738], [0.144, 5.991, -14.628], [1.996, 3.952, -14.681], [-1.244, 3.644, -14.646], [-3.334, 7.885, -12.926], [-2.152, 10.181, -12.856], [-4.772, 5.878, -12.459], [-1.539, 6.047, -12.442], [2.445, 1.593, -12.646], [-2.916, 3.465, -12.401], [0.35, 3.721, -12.476], [3.704, 3.971, -12.586], [-4.7, 8.131, -10.448], [-7.768, 8.06, -10.374], [-3.085, 5.306, -10.442], [-1.633, 7.999, -10.441], [0.03, 5.306, -10.4], [-1.462, 2.583, -10.368], [1.626, 2.599, -10.37], [-4.645, 6.243, -9.9], [1.467, 0.866, -9.632], [-1.545, 6.21, -9.817], [-3.047, 3.54, -9.8], [3.045, 3.545, -9.583], [0.043, 3.537, -9.762], [-3.118, 8.901, -9.766], [-4.631, 6.225, -7.942], [-6.172, 8.871, -7.808], [-3.091, 8.886, -7.885], [-1.541, 6.209, -7.91], [-3.061, 3.544, -7.893], [3.069, 3.552, -7.772], [0.025, 3.545, -7.866], [0.001, 7.109, -7.307], [-6.156, 7.08, -7.24], [-3.086, 7.092, -7.292], [-0.004, 1.789, -7.186], [3.072, 1.762, -7.198], [-1.531, 4.44, -7.274], [1.526, 4.457, -7.208], [0.002, 1.782, -5.321], [-6.151, 7.091, -5.353], [-4.61, 9.761, -5.33], [0.002, 7.107, -5.38], [-3.082, 7.092, -5.376], [1.526, 4.448, -5.333], [-1.539, 4.444, -5.365], [1.538, 0.879, -4.709], [-4.615, 6.209, -4.726], [-3.074, 8.863, -4.72], [-3.078, 3.562, -4.724], [-1.536, 6.22, -4.738], [3.068, 3.555, -4.707], [-0.012, 3.558, -4.706], [1.538, 0.888, -2.832], [-4.614, 6.215, -2.832], [-3.076, 8.879, -2.832], [-3.076, 3.552, -2.832], [-1.538, 6.215, -2.832], [3.076, 3.552, -2.832], [0.0, 3.552, -2.832], [-4.614, 7.991, -2.209], [-3.076, 5.327, -2.209], [-1.538, 7.991, -2.209], [-1.538, 2.664, -2.209], [0.0, 5.327, -2.209], [0.0, 0.0, -2.209], [1.538, 2.664, -2.209], [-4.614, 7.991, -0.315], [-3.076, 5.327, -0.315], [-1.538, 7.991, -0.315], [-1.538, 2.664, -0.315], [0.0, 5.327, -0.315], [0.0, 0.0, -0.315], [1.538, 2.664, -0.315], [1.538, 0.888, 0.315], [-4.614, 6.215, 0.315], [-3.076, 8.879, 0.315], [-3.076, 3.552, 0.315], [-1.538, 6.215, 0.315], [3.076, 3.552, 0.315], [0.0, 3.552, 0.315], [1.538, 0.888, 2.203], [-4.614, 6.215, 2.203], [-3.076, 8.879, 2.203], [-3.076, 3.552, 2.203], [-1.538, 6.215, 2.203], [3.076, 3.552, 2.203], [0.0, 3.552, 2.203], [0.0, 1.776, 2.826], [-6.152, 7.103, 2.826], [-4.614, 9.767, 2.826], [0.0, 7.103, 2.826], [-3.076, 7.103, 2.826], [1.538, 4.44, 2.826], [-1.538, 4.44, 2.826], [-0.008, 1.772, 4.725], [-6.149, 7.095, 4.726], [-4.622, 9.755, 4.725], [0.002, 7.112, 4.711], [-3.07, 7.108, 4.721], [1.537, 4.438, 4.717], [-1.533, 4.444, 4.711], [1.526, 0.875, 5.366], [-4.601, 6.218, 5.364], [-3.077, 8.878, 5.369], [-3.074, 3.562, 5.327], [-1.528, 6.222, 5.346], [3.066, 3.537, 5.356], [-0.004, 3.553, 5.355], [-3.061, 3.574, 7.197], [-1.504, 6.24, 7.23], [3.037, 3.525, 7.24], [-0.02, 3.55, 7.244], [-6.179, 8.854, 7.258], [-4.586, 6.227, 7.257], [-3.076, 8.87, 7.264], [-1.573, 2.648, 7.832], [0.033, 5.349, 7.831], [1.483, 2.634, 7.869], [-3.022, 5.35, 7.852], [4.57, 2.645, 7.884], [-1.507, 8.009, 7.879], [-4.62, 7.992, 7.893], [-1.809, 2.516, 9.685], [0.267, 5.482, 9.69], [1.288, 2.578, 9.745], [-2.83, 5.402, 9.733], [4.468, 2.646, 9.77], [-1.424, 8.026, 9.764], [-4.628, 7.993, 9.783], [-0.43, 1.846, 11.576], [-1.14, 6.115, 11.581], [2.825, 2.131, 11.616], [-4.389, 5.812, 11.599], [-2.484, 3.82, 11.675], [-6.245, 7.798, 11.628], [0.902, 4.141, 11.672], [-3.007, 8.144, 11.626], [-0.788, 3.973, 13.826], [2.494, 4.303, 13.856], [0.538, 6.314, 13.859], [1.148, 1.966, 13.862], [-2.721, 5.98, 13.864], [-3.278, 10.304, 13.861], [-1.367, 8.3, 13.864], [-4.626, 7.963, 13.87], [-2.989, 8.131, 16.078], [-4.338, 5.789, 16.085], [2.764, 2.149, 16.075], [-6.262, 7.801, 16.077], [0.841, 4.15, 16.09], [-0.507, 1.827, 16.082], [-1.078, 6.12, 16.09], [-2.431, 3.805, 16.099], [-4.618, 7.949, 18.275], [-1.337, 8.28, 18.299], [1.122, 1.993, 18.295], [-3.289, 10.304, 18.275], [-0.798, 3.984, 18.378], [2.461, 4.325, 18.344], [-2.699, 5.966, 18.35], [0.562, 6.309, 18.367]]}}, {"contact_face": "(211)", "contact_strains_percent": [2.9, -2.9], "area_angstrom2": 24.6, "formula": "C24Si28W19", "electron_barrier_eV": 1.66, "hole_barrier_eV": 1.48, "interface_energy_J_per_m2": 2.36, "rough_electron_barrier_at_the_opposite_face_eV": 0.95, "k_mesh": [6, 6, 1], "largest_force_eV_per_angstrom": 0.096, "relaxation_settled": true, "thickest_mixed_layer_angstrom": 0.3, "contact_atoms": 19, "contact_atoms_over_3.6_angstrom_from_the_semiconductors": 10, "structure_from_the_learned_potential": {"lattice_angstrom": [[4.614, 2.664, 0.0], [-4.614, 2.664, 0.0], [2.313, -1.338, 35.193]], "species": ["W", "W", "W", "W", "Si", "W", "Si", "Si", "Si", "C", "C", "C", "Si", "Si", "Si", "C", "C", "C", "Si", "Si", "Si", "C", "C", "C", "Si", "Si", "Si", "C", "C", "C", "Si", "Si", "Si", "C", "C", "C", "Si", "Si", "Si", "C", "C", "C", "Si", "Si", "Si", "C", "C", "C", "Si", "Si", "Si", "C", "C", "C", "Si", "Si", "Si", "W", "W", "W", "W", "W", "W", "W", "W", "W", "W", "W", "W", "W", "W"], "cartesian_positions_angstrom": [[-1.417, 2.602, -14.817], [0.886, 1.271, -14.777], [1.339, 3.7, -13.426], [3.623, 2.33, -13.428], [-0.65, 2.159, -12.548], [-3.007, 3.519, -12.221], [-0.047, 5.29, -10.453], [1.551, 2.728, -10.452], [-1.502, 2.647, -10.283], [1.523, 0.899, -9.815], [3.082, 3.536, -9.738], [0.02, 3.559, -9.738], [1.527, 0.898, -7.896], [3.076, 3.545, -7.859], [0.009, 3.56, -7.859], [-1.545, 4.434, -7.257], [0.002, 1.778, -7.258], [-3.072, 1.789, -7.258], [0.003, 1.776, -5.353], [1.54, 4.446, -5.354], [-1.542, 4.437, -5.353], [1.537, 0.889, -4.721], [-1.537, 0.888, -4.728], [0.001, 3.553, -4.728], [1.538, 0.888, -2.832], [-1.538, 0.888, -2.832], [0.0, 3.552, -2.832], [-1.538, 2.664, -2.209], [0.0, 0.0, -2.209], [1.538, 2.664, -2.209], [-1.538, 2.664, -0.315], [0.0, 0.0, -0.315], [1.538, 2.664, -0.315], [1.538, 0.888, 0.315], [-1.538, 0.888, 0.315], [0.0, 3.552, 0.315], [1.538, 0.888, 2.203], [-1.538, 0.888, 2.203], [0.0, 3.552, 2.203], [0.0, 1.776, 2.826], [1.538, 4.44, 2.826], [-1.538, 4.44, 2.826], [0.003, 1.773, 4.725], [1.535, 4.435, 4.72], [-1.536, 4.443, 4.72], [1.553, 0.878, 5.351], [-1.54, 0.897, 5.358], [-0.01, 3.547, 5.359], [-3.057, 3.538, 7.238], [-0.016, 3.548, 7.254], [-1.544, 0.899, 7.253], [1.532, 2.661, 7.801], [-0.003, 0.003, 7.804], [-1.534, 2.658, 7.98], [0.094, 0.353, 9.633], [1.283, 2.412, 9.632], [-1.174, 2.456, 9.946], [0.51, 4.072, 11.434], [2.882, 2.852, 11.434], [-1.428, 2.603, 12.628], [0.91, 1.252, 12.671], [1.295, 3.678, 13.991], [3.615, 2.369, 13.991], [-0.635, 2.144, 15.241], [-2.938, 3.474, 15.229], [2.054, 3.258, 16.553], [-0.255, 4.586, 16.553], [0.138, 1.699, 17.836], [-2.166, 3.029, 17.844], [2.837, 2.812, 19.163], [0.525, 4.135, 19.164]]}, "structure_relaxed_in_r2scan": {"lattice_angstrom": [[4.614, 2.664, 0.0], [-4.614, 2.664, 0.0], [2.33, -1.348, 35.174]], "species": ["W", "W", "W", "W", "Si", "W", "Si", "Si", "Si", "C", "C", "C", "Si", "Si", "Si", "C", "C", "C", "Si", "Si", "Si", "C", "C", "C", "Si", "Si", "Si", "C", "C", "C", "Si", "Si", "Si", "C", "C", "C", "Si", "Si", "Si", "C", "C", "C", "Si", "Si", "Si", "C", "C", "C", "Si", "Si", "Si", "C", "C", "C", "Si", "Si", "Si", "W", "W", "W", "W", "W", "W", "W", "W", "W", "W", "W", "W", "W", "W"], "cartesian_positions_angstrom": [[-1.454, 2.623, -14.792], [0.86, 1.279, -14.766], [1.354, 3.685, -13.394], [3.639, 2.314, -13.39], [-0.664, 2.171, -12.533], [-3.017, 3.523, -12.194], [-0.062, 5.274, -10.466], [1.556, 2.752, -10.47], [-1.486, 2.637, -10.296], [1.528, 0.898, -9.83], [3.084, 3.539, -9.728], [0.019, 3.556, -9.728], [1.529, 0.895, -7.906], [3.08, 3.542, -7.859], [0.012, 3.556, -7.859], [-1.543, 4.43, -7.253], [0.006, 1.774, -7.25], [-3.069, 1.788, -7.254], [0.004, 1.774, -5.353], [1.54, 4.446, -5.355], [-1.542, 4.436, -5.354], [1.538, 0.889, -4.719], [-1.538, 0.888, -4.728], [0.001, 3.553, -4.728], [1.538, 0.888, -2.832], [-1.538, 0.888, -2.832], [0.0, 3.552, -2.832], [-1.538, 2.664, -2.209], [0.0, 0.0, -2.209], [1.538, 2.664, -2.209], [-1.538, 2.664, -0.315], [0.0, 0.0, -0.315], [1.538, 2.664, -0.315], [1.538, 0.888, 0.315], [-1.538, 0.888, 0.315], [0.0, 3.552, 0.315], [1.538, 0.888, 2.203], [-1.538, 0.888, 2.203], [0.0, 3.552, 2.203], [0.0, 1.776, 2.826], [1.538, 4.44, 2.826], [-1.538, 4.44, 2.826], [0.0, 1.774, 4.728], [1.535, 4.436, 4.723], [-1.538, 4.441, 4.723], [1.551, 0.878, 5.347], [-1.542, 0.896, 5.353], [-0.011, 3.548, 5.354], [-3.055, 3.539, 7.239], [-0.015, 3.551, 7.253], [-1.545, 0.899, 7.253], [1.532, 2.66, 7.802], [-0.001, 0.006, 7.802], [-1.532, 2.659, 7.976], [0.076, 0.327, 9.638], [1.293, 2.434, 9.638], [-1.145, 2.434, 9.946], [0.509, 4.054, 11.44], [2.894, 2.854, 11.445], [-1.42, 2.591, 12.622], [0.92, 1.245, 12.659], [1.288, 3.684, 13.983], [3.609, 2.371, 13.985], [-0.635, 2.148, 15.236], [-2.937, 3.48, 15.226], [2.056, 3.266, 16.559], [-0.249, 4.591, 16.559], [0.138, 1.705, 17.839], [-2.174, 3.042, 17.834], [2.839, 2.822, 19.154], [0.518, 4.131, 19.146]]}}, {"contact_face": "(110)", "contact_strains_percent": [-0.9, -2.9], "area_angstrom2": 41.0, "formula": "C40Si45W35", "electron_barrier_eV": 1.85, "hole_barrier_eV": 1.28, "interface_energy_J_per_m2": 2.66, "rough_electron_barrier_at_the_opposite_face_eV": 1.69, "k_mesh": [6, 4, 1], "largest_force_eV_per_angstrom": 0.21, "relaxation_settled": true, "thickest_mixed_layer_angstrom": 0.2, "contact_atoms": 35, "contact_atoms_over_3.6_angstrom_from_the_semiconductors": 20, "structure_from_the_learned_potential": {"lattice_angstrom": [[4.614, 2.664, 0.0], [-6.152, 5.327, 0.0], [-2.129, -0.474, 35.89]], "species": ["W", "W", "W", "W", "W", "W", "W", "W", "W", "W", "W", "W", "Si", "Si", "Si", "Si", "Si", "C", "C", "C", "C", "C", "Si", "Si", "Si", "Si", "Si", "C", "C", "C", "C", "C", "Si", "Si", "Si", "Si", "Si", "C", "C", "C", "C", "C", "Si", "Si", "Si", "Si", "Si", "C", "C", "C", "C", "C", "Si", "Si", "Si", "Si", "Si", "C", "C", "C", "C", "C", "Si", "Si", "Si", "Si", "Si", "C", "C", "C", "C", "C", "Si", "Si", "Si", "Si", "Si", "C", "C", "C", "C", "C", "Si", "Si", "Si", "Si", "Si", "C", "C", "C", "C", "C", "Si", "Si", "Si", "Si", "W", "W", "W", "W", "W", "Si", "W", "W", "W", "W", "W", "W", "W", "W", "W", "W", "W", "W", "W", "W", "W", "W", "W", "W"], "cartesian_positions_angstrom": [[0.071, 2.282, -15.133], [-4.03, 5.81, -15.122], [-1.719, 7.137, -15.114], [2.368, 3.592, -15.12], [0.324, 5.367, -15.085], [-1.97, 4.053, -15.087], [-0.065, 0.71, -12.907], [-2.101, 2.476, -12.906], [2.236, 2.049, -12.886], [-4.145, 4.289, -12.864], [-1.862, 5.622, -12.826], [0.2, 3.791, -12.752], [0.008, 5.371, -10.459], [1.579, 2.652, -10.42], [-3.115, 5.322, -10.42], [-1.535, 2.639, -10.408], [-6.155, 5.34, -10.418], [0.016, 3.561, -9.84], [-1.548, 6.216, -9.795], [-3.074, 3.553, -9.752], [-4.617, 6.216, -9.725], [3.083, 3.552, -9.708], [0.008, 3.56, -7.909], [-1.543, 6.215, -7.892], [-3.08, 3.552, -7.874], [-4.612, 6.22, -7.861], [3.08, 3.553, -7.853], [-1.533, 4.439, -7.267], [1.532, 4.441, -7.248], [0.003, 1.792, -7.249], [-4.62, 4.438, -7.249], [-3.07, 7.102, -7.238], [0.002, 1.784, -5.356], [-4.616, 4.439, -5.356], [-3.073, 7.103, -5.351], [1.534, 4.442, -5.356], [-1.535, 4.441, -5.364], [1.537, 0.889, -4.72], [-3.074, 3.555, -4.723], [-1.538, 6.213, -4.718], [3.076, 3.555, -4.721], [-0.001, 3.555, -4.717], [1.538, 0.888, -2.832], [-3.076, 3.552, -2.832], [-1.538, 6.215, -2.832], [3.076, 3.552, -2.832], [0.0, 3.552, -2.832], [-3.076, 5.327, -2.209], [-1.538, 2.664, -2.209], [0.0, 5.327, -2.209], [0.0, 0.0, -2.209], [1.538, 2.664, -2.209], [-3.076, 5.327, -0.315], [-1.538, 2.664, -0.315], [0.0, 5.327, -0.315], [0.0, 0.0, -0.315], [1.538, 2.664, -0.315], [1.538, 0.888, 0.315], [-3.076, 3.552, 0.315], [-1.538, 6.215, 0.315], [3.076, 3.552, 0.315], [0.0, 3.552, 0.315], [1.538, 0.888, 2.203], [-3.076, 3.552, 2.203], [-1.538, 6.215, 2.203], [3.076, 3.552, 2.203], [0.0, 3.552, 2.203], [0.0, 1.776, 2.826], [-4.614, 4.44, 2.826], [-3.076, 7.103, 2.826], [1.538, 4.44, 2.826], [-1.538, 4.44, 2.826], [0.004, 1.767, 4.715], [-4.627, 4.442, 4.729], [-3.071, 7.105, 4.732], [1.545, 4.438, 4.714], [-1.54, 4.444, 4.723], [1.543, 0.894, 5.348], [-3.082, 3.549, 5.352], [-1.541, 6.2, 5.378], [3.074, 3.565, 5.351], [0.006, 3.547, 5.338], [0.023, 3.542, 7.205], [-3.086, 3.554, 7.224], [1.475, 0.86, 7.255], [3.139, 3.53, 7.261], [-1.559, 6.265, 7.308], [-6.154, 5.328, 7.829], [1.568, 2.67, 7.846], [-1.53, 2.697, 7.848], [0.006, 5.289, 7.862], [-3.119, 5.312, 7.863], [-1.521, 2.93, 9.695], [1.797, 2.712, 9.698], [0.012, 5.057, 9.711], [-3.38, 5.26, 9.709], [-1.757, 4.918, 11.638], [0.201, 3.07, 11.646], [2.515, 4.379, 11.677], [2.301, 1.338, 11.684], [-4.079, 3.627, 11.692], [-0.01, 0.011, 11.836], [-1.928, 3.333, 13.96], [0.372, 4.672, 13.961], [-1.664, 6.446, 13.955], [2.419, 2.889, 13.965], [0.108, 1.56, 13.958], [-3.974, 5.118, 13.968], [-0.009, 0.01, 16.232], [-4.108, 3.56, 16.232], [-2.061, 1.788, 16.23], [2.299, 1.341, 16.234], [-1.803, 4.892, 16.227], [0.247, 3.12, 16.225], [-1.671, 6.449, 18.51], [0.371, 4.678, 18.503], [2.424, 2.898, 18.502], [-3.977, 5.117, 18.506], [-1.933, 3.342, 18.512], [0.122, 1.565, 18.503]]}, "structure_relaxed_in_r2scan": {"lattice_angstrom": [[4.614, 2.664, 0.0], [-6.152, 5.327, 0.0], [-2.157, -0.364, 35.859]], "species": ["W", "W", "W", "W", "W", "W", "W", "W", "W", "W", "W", "W", "Si", "Si", "Si", "Si", "Si", "C", "C", "C", "C", "C", "Si", "Si", "Si", "Si", "Si", "C", "C", "C", "C", "C", "Si", "Si", "Si", "Si", "Si", "C", "C", "C", "C", "C", "Si", "Si", "Si", "Si", "Si", "C", "C", "C", "C", "C", "Si", "Si", "Si", "Si", "Si", "C", "C", "C", "C", "C", "Si", "Si", "Si", "Si", "Si", "C", "C", "C", "C", "C", "Si", "Si", "Si", "Si", "Si", "C", "C", "C", "C", "C", "Si", "Si", "Si", "Si", "Si", "C", "C", "C", "C", "C", "Si", "Si", "Si", "Si", "W", "W", "W", "W", "W", "Si", "W", "W", "W", "W", "W", "W", "W", "W", "W", "W", "W", "W", "W", "W", "W", "W", "W", "W"], "cartesian_positions_angstrom": [[0.081, 2.166, -15.122], [-4.013, 5.69, -15.126], [-1.705, 7.015, -15.117], [2.374, 3.471, -15.11], [0.334, 5.247, -15.07], [-1.955, 3.926, -15.065], [-0.049, 0.578, -12.93], [-2.1, 2.342, -12.891], [2.247, 1.92, -12.877], [-4.116, 4.172, -12.842], [-1.826, 5.521, -12.839], [0.201, 3.653, -12.624], [-0.005, 5.4, -10.456], [1.595, 2.675, -10.409], [-3.096, 5.354, -10.421], [-1.562, 2.648, -10.417], [-6.156, 5.373, -10.422], [0.007, 3.581, -9.874], [-1.545, 6.245, -9.774], [-3.079, 3.58, -9.755], [-4.611, 6.235, -9.732], [3.081, 3.572, -9.7], [0.005, 3.573, -7.905], [-1.544, 6.231, -7.878], [-3.086, 3.569, -7.872], [-4.609, 6.234, -7.86], [3.077, 3.566, -7.848], [-1.534, 4.449, -7.269], [1.528, 4.455, -7.252], [0.003, 1.805, -7.255], [-4.62, 4.454, -7.244], [-3.072, 7.116, -7.23], [0.001, 1.792, -5.355], [-4.617, 4.447, -5.351], [-3.073, 7.11, -5.346], [1.531, 4.448, -5.354], [-1.536, 4.445, -5.36], [1.536, 0.896, -4.721], [-3.075, 3.56, -4.726], [-1.537, 6.218, -4.72], [3.076, 3.562, -4.725], [-0.002, 3.56, -4.72], [1.538, 0.888, -2.832], [-3.076, 3.552, -2.832], [-1.538, 6.215, -2.832], [3.076, 3.552, -2.832], [0.0, 3.552, -2.832], [-3.076, 5.327, -2.209], [-1.538, 2.664, -2.209], [0.0, 5.327, -2.209], [0.0, 0.0, -2.209], [1.538, 2.664, -2.209], [-3.076, 5.327, -0.315], [-1.538, 2.664, -0.315], [0.0, 5.327, -0.315], [0.0, 0.0, -0.315], [1.538, 2.664, -0.315], [1.538, 0.888, 0.315], [-3.076, 3.552, 0.315], [-1.538, 6.215, 0.315], [3.076, 3.552, 0.315], [0.0, 3.552, 0.315], [1.538, 0.888, 2.203], [-3.076, 3.552, 2.203], [-1.538, 6.215, 2.203], [3.076, 3.552, 2.203], [0.0, 3.552, 2.203], [0.0, 1.776, 2.826], [-4.614, 4.44, 2.826], [-3.076, 7.103, 2.826], [1.538, 4.44, 2.826], [-1.538, 4.44, 2.826], [0.006, 1.767, 4.714], [-4.625, 4.443, 4.73], [-3.072, 7.104, 4.73], [1.547, 4.438, 4.712], [-1.538, 4.443, 4.722], [1.546, 0.896, 5.355], [-3.081, 3.549, 5.351], [-1.541, 6.2, 5.378], [3.076, 3.564, 5.35], [0.01, 3.546, 5.33], [0.03, 3.546, 7.19], [-3.082, 3.555, 7.223], [1.485, 0.865, 7.262], [3.142, 3.529, 7.252], [-1.56, 6.265, 7.301], [-6.149, 5.332, 7.852], [1.57, 2.68, 7.854], [-1.518, 2.699, 7.832], [0.007, 5.288, 7.854], [-3.115, 5.308, 7.877], [-1.421, 2.868, 9.662], [1.777, 2.741, 9.7], [-0.063, 5.087, 9.69], [-3.371, 5.23, 9.715], [-1.762, 4.936, 11.649], [0.179, 3.066, 11.657], [2.506, 4.396, 11.654], [2.283, 1.334, 11.678], [-4.106, 3.615, 11.677], [-0.03, 0.008, 11.856], [-1.95, 3.323, 13.937], [0.365, 4.68, 13.943], [-1.685, 6.438, 13.963], [2.424, 2.882, 13.923], [0.099, 1.567, 13.961], [-4.011, 5.122, 13.93], [-0.024, 0.006, 16.214], [-4.123, 3.552, 16.218], [-2.076, 1.785, 16.216], [2.282, 1.338, 16.227], [-1.825, 4.891, 16.201], [0.236, 3.113, 16.202], [-1.683, 6.44, 18.486], [0.355, 4.672, 18.474], [2.405, 2.894, 18.474], [-3.99, 5.111, 18.476], [-1.946, 3.337, 18.484], [0.104, 1.56, 18.477]]}}], "notes_on_the_results": {"notes": ["the search could add or remove atoms at the chemical potentials given, as if from a reservoir, and the interface energy includes what that gained; had the two crystals been their only source, with pure elements left over, the same cells would give 2.83 J/m², or less if those elements reacted in turn"]}, "run_times": ["structure search with the learned potential PET-MAD, 4 runs (71 to 167 atoms): 421 to 968 s each on 16 vCPUs (AMD EPYC).", "r²SCAN relaxation in our DFT code, 3 runs (71 to 167 atoms): 67 to 700 s each on 16 vCPUs (AMD EPYC, Intel Xeon).", "r²SCAN single point in our DFT code (167 atoms): 641 s on 16 vCPUs (AMD EPYC).", "r²SCAN single point in our DFT code, 2 runs (71 to 120 atoms): 64 to 90 s each on 16 vCPUs (AMD EPYC)."]}